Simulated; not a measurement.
{"formula": "La2Mo2O7", "space_group": "I4_1/a", "property": "vacancy", "of": {"defect": "Mo vacancy", "charge": 0}, "method": {"name": "r²SCAN+U (U = 2.7 eV on Mo) supercell, relaxed in a fixed cell", "program": "dft", "known_error": ""}, "notes": ["Only the neutral defect was calculated, though in a crystal with a gap a charged one may cost less.", "The remaining notes are on the crystal's structure and ground state.", "The gap in r²SCAN+U may be too narrow, but a U on Mo or W can also open a gap in a crystal that is really a metal.", "r²SCAN+U can choose the wrong magnetic order, or give one to a crystal that really has none.", "With a U, an order of the d orbitals can distort a crystal far more than it really does."], "structure": {"origin_choice": 2, "cell": {"a": 7.515, "c": 10.624}, "sites": [["La", "8c", 0, 0, 0], ["Mo", "8d", 0, 0, 0.5], ["O", "4a", 0, 0.25, 0.125], ["O", "8e", 0, 0.25, 0.4219], ["O", "16f", 0.204, 0.0441, 0.6319]], "relaxed_in": "r²SCAN+U (U = 2.7 eV on Mo)", "starting_structure": "a calculated one from the Alexandria database"}, "values": {"formation_energy_with_its_atom_put_in_its_element_eV": null, "element_as": null, "change_of_net_moment_muB": null}, "ground_state": {"method": "r²SCAN+U", "program": "dft", "energy_above_hull_meV_per_atom": 0, "magnetic_order": "ferromagnetic"}, "notes_on_the_results": {"notes": ["Its energy isn't settled. With the atom put back, the supercell doesn't return to the crystal's state, but stays 0.37 eV above it. It changes the moments of atoms over 5.3 Å away by up to 0.5 μB, so the supercell has left the crystal's magnetic state. It changes how the orbitals are filled over 5.3 Å away, so the supercell has left the crystal's state. In a supercell of 88 atoms that repeats every 10.6 Å, the calculation gave 4.21 eV for the vacancy, against Mo's fitted energy. Relaxed again without the vacancy, the supercell stays 0.37 eV above the undistorted crystal, so the vacancy is set against the undistorted one, with only 0.05 eV taken off for that. The cell's net moment changed by −6.00 μB. A lone vacancy's energy in this crystal may be very different, so nothing here counts as a value. A learned potential (PET-OMat) gave DFT its first guess. Five further starting structures for DFT had a new bond or two between the vacancy's anions, or one anion moved into the empty site. Those gave no clearly lower form.", "The remaining notes are on the crystal's structure and ground state.", "The crystal's relaxation began in space group Fd-3m with 22 atoms in the primitive cell, and didn't keep that symmetry.", "The gap depends on the magnetic order: on the k-points of the final runs in r²SCAN+U, an order with opposed spins at +16.7 meV per Mo has a gap about 0.3 eV wider than the given order's."]}, "run_times": {"this_property": ["The learned potential PET-OMat, relaxations of a supercell with a vacancy (87 atoms, 1 defect position): 1.8 min on 16 vCPUs (AMD EPYC).", "r²SCAN+U relaxation in a fixed cell, 20 runs (16 k-points, spin-polarised): from 12 min (87 atoms, 8 steps) to 85 min (87 atoms, 37 steps) on 16 vCPUs (Intel Xeon), summing to 12 h.", "r²SCAN+U single point (22 atoms, 4×4×4 k-mesh, spin-polarised): 43 s on 4 vCPUs (Intel Xeon).", "r²SCAN+U single point, 5 runs (spin-polarised): from 14 s (22 atoms, 128 k-points) to 17 min (88 atoms, 32 k-points) on 16 vCPUs (Intel Xeon), summing to 38 min.", "Together these used 197 vCPU-hours.", "Its runs, timed or not, include those on the perfect crystal, but not any shared ones behind its element's energy."]}}